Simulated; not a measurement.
{"formula": "C8H26O4Pt2", "space_group": "P-1", "property": "Bader charges", "method": {"name": "r²SCAN+rVV10, with Bader's analysis of the density", "program": "our DFT code", "known_error": "In our tests on over 100 crystals, our DFT code's and VASP's mean charges of an element differed by 0.01 e in the median, and by about 0.3 e at most, in perchlorates, where our DFT code's match a calculation with all the electrons."}, "notes": ["Sites are numbered by element in the order of the structure's list, and are given only where an element's atoms differ by 0.05 e or more.", "A Bader charge is not an oxidation state: in a salt it's usually smaller, and in an alloy it also counts how the atoms share the space.", "Our own script averages the atoms' charges, and gives any maximum of the density on a bond between two like atoms of a non-metal or metalloid to those atoms.", "The values leave out spin–orbit coupling.", "The remaining notes are on the crystal's structure and ground state.", "In a crystal of molecules, the gap in r²SCAN+rVV10 was typically 35 to 45% narrower than by G₀W₀ in our tests."], "structure": {"cell": {"a": 8.752, "b": 9.046, "c": 9.615, "alpha": 72.05, "beta": 63.39, "gamma": 81.18}, "sites": [["Pt", "2i", 0.0336, 0.0503, 0.1358], ["Pt", "2i", 0.2287, 0.2414, 0.7503], ["H", "2i", 0.0418, 0.2058, 0.516], ["H", "2i", 0.0395, 0.6759, 0.005], ["H", "2i", -0.0295, 0.3736, 0.588], ["H", "2i", 0.0784, 0.9482, 0.5636], ["H", "2i", 0.1001, 0.76, 0.6846], ["H", "2i", 0.0908, 0.5095, 0.7027], ["H", "2i", 0.1762, 0.7741, 0.3514], ["H", "2i", 0.1769, 0.3941, 0.2582], ["H", "2i", 0.1523, 0.4229, 0.0211], ["H", "2i", 0.2141, 0.0509, 0.2927], ["H", "2i", 0.246, 0.4852, 0.5112], ["H", "2i", 0.2475, 0.9082, 0.6246], ["H", "2i", 0.2969, 0.1844, 0.0967], ["H", "2i", 0.3378, 0.8186, 0.8018], ["H", "2i", 0.2848, 0.5734, 0.1647], ["H", "2i", 0.3354, -0.0189, 0.1192], ["H", "2i", 0.3041, 0.1758, 0.4807], ["H", "2i", 0.3116, 0.5357, 0.6407], ["H", "2i", 0.3851, 0.4074, 0.0967], ["H", "2i", 0.2933, 0.7984, 0.0055], ["H", "2i", 0.4145, 0.3754, 0.8242], ["H", "2i", 0.4415, 0.9395, 0.8466], ["H", "2i", 0.4641, 0.2973, 0.45], ["H", "2i", 0.4617, 0.0975, 0.5546], ["H", "2i", 0.4786, 0.1771, 0.8331], ["H", "2i", 0.4535, 0.6796, 0.3565], ["C", "2i", 0.0448, 0.7519, 0.3793], ["C", "2i", 0.1146, 0.8843, 0.6609], ["C", "2i", 0.243, 0.0697, 0.1657], ["C", "2i", 0.2205, 0.4685, 0.6371], ["C", "2i", 0.2625, 0.4692, 0.1427], ["C", "2i", 0.3217, 0.882, 0.8878], ["C", "2i", 0.3812, 0.1995, 0.5345], ["C", "2i", 0.4413, 0.2841, 0.7632], ["O", "2i", -0.0093, 0.18, 0.7567], ["O", "2i", 0.068, 0.2731, 0.9952], ["O", "2i", 0.1903, 0.5158, 0.0294], ["O", "2i", 0.1859, 0.9937, 0.9004]], "relaxed_in": "r²SCAN+rVV10", "starting_structure": "a measured one from the Crystallography Open Database"}, "values": {"mean_charges_e": {"Pt": 1.0, "H": 0.06, "C": 0.11, "O": -1.11}, "charges_of_unlike_sites_e": {"Pt1": 1.12, "Pt2": 0.87, "H1": 0.01, "H2": 0.62, "H3": 0.02, "H4": 0.0, "H5": 0.03, "H6": 0.01, "H7": 0.03, "H8": 0.01, "H9": 0.62, "H10": 0.01, "H11": 0.01, "H12": 0.03, "H13": 0.03, "H14": 0.03, "H15": 0.03, "H16": 0.01, "H17": 0.0, "H18": 0.02, "H19": 0.01, "H20": 0.04, "H21": 0.02, "H22": 0.02, "H23": 0.0, "H24": 0.0, "H25": -0.01, "H26": 0.01, "C1": 0.51, "C2": -0.13, "C3": -0.13, "C4": -0.12, "C5": 0.5, "C6": 0.47, "C7": -0.13, "C8": -0.13, "O1": -1.04, "O2": -1.1, "O3": -1.19, "O4": -1.09}, "mean_basin_volumes_Å3": {"Pt": 14.6, "H": 6.2, "C": 9.8, "O": 12.6}}, "ground_state": {"method": "r²SCAN+rVV10", "program": "our DFT code", "energy_above_hull_meV_per_atom": 181, "magnetic_order": "none"}, "notes_on_the_results": {"notes": ["The remaining notes are on the crystal's structure and ground state.", "Its volume ends 5% smaller than in the measured structure from which it began. The calculation leaves out thermal and zero-point expansion."]}, "run_times": {"this_property": ["Our DFT code, r²SCAN+rVV10 single point with Bader charges (80 atoms, 64 k-points): 52 s on 16 vCPUs (Intel Xeon)."]}}